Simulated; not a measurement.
{"formula": "LaTa3O9", "space_group": "Pnma", "property": "point defect", "of": {"defect": "Ti on Ta's site", "site": ["Ta", "4a", 0, 0, 0]}, "method": {"name": "r²SCAN supercell at one k-point, searched from several starting structures in PBEsol, corrected for its size, and set against HSE06's band edges", "program": "VASP 6.6.1, with our DFT code for the band edges and the permittivity, and pydefect 0.10.1 for the correction", "known_error": "Twenty-four acceptors' levels were 0.26 eV from measured ones on average, and mostly too deep; formation energies were 0.5 eV off for Schottky and Frenkel pairs, nearly all in halides, and a like calculation of neutral oxygen vacancies was 0.8 eV off."}, "notes": ["Where Ti has a partly filled d or f shell, its levels are less sure, since r²SCAN misplaces such a shell.", "The remaining notes are on the crystal's structure and ground state.", "In a wide-gap oxide of Ti, V, Nb, Ta, Mo or W, the gap in r²SCAN is typically 0 to 15% below the measured edge of absorption, by our tests."], "caution": "Some of these results are doubtful; see the notes after them.", "structure": {"cell": {"a": 6.589, "b": 7.685, "c": 12.528}, "sites": [["La", "4c", 0.0486, 0.25, 0.5231], ["Ta", "4a", 0, 0, 0], ["Ta", "8d", 0.2188, 0.0022, 0.2836], ["O", "4c", 0.1918, 0.25, 0.3186], ["O", "4c", 0.2938, 0.25, 0.7959], ["O", "4c", 0.4364, 0.25, 0.5204], ["O", "8d", 0.0271, 0.0327, 0.1565], ["O", "8d", 0.0899, 0.017, 0.6657], ["O", "8d", 0.2165, 0.5278, 0.4568]], "relaxed_in": "r²SCAN", "starting_structure": "a measured one from the Crystallography Open Database"}, "values": {"host_band_gap_eV": 4.29, "stable_charges": [-1, -2], "further_charges_may_be_stable": true, "transition_levels": [{"charges": "-1/-2", "above_valence_band_eV": 3.97, "below_conduction_band_eV": 0.33}], "formation_energy_with_fermi_level_at_valence_band_top_eV": {"-1": 2.37, "-2": 6.34}, "formation_energy_with_fermi_level_in_mid_gap_eV": 0.23, "growth_for_these_energies": {"favours_the_defect": "most", "chemical_potentials_from_elements_at_0_K_eV": {"Ti": -7.89, "Ta": -8.18}, "in_equilibrium_with": ["O₂ gas at 1000 K and 1 bar", "solid LaTa₇O₁₉ from the Materials Project", "solid LaTiTaO₆ from the Materials Project"]}, "unpaired_electrons": {"-1": 0, "-2": 1}}, "ground_state": {"method": "r²SCAN", "program": "our DFT code", "energy_above_hull_meV_per_atom": 0, "magnetic_order": "none"}, "notes_on_the_results": {"notes": ["Charges from +1 to −2 were calculated, in a supercell of 104 atoms whose images lie 10.1 Å apart. There, at one mean-value k-point, away from Γ, VASP relaxed twelve defect structures with PBEsol, and then, with r²SCAN, the best at each charge that the defect held. A relaxation stops, often at its first step in the second functional, once it is predicted to gain under 4 meV more in the first or 8 meV in the second, and that gain is counted. One that runs out of steps may have up to 50 meV left. The size correction (after Kumagai and Oba) uses a static permittivity taken as 30 to over 200 by axis. In our DFT code's perturbation theory with r²SCAN a polar vibration is too near zero in frequency to fix the permittivity, and that vibration is taken as real and very soft. Of two sites it is on the one that is lowest at a charge of −1, by 0.51 eV in PBEsol. Its other charges were started only there, and on another site its levels may differ.", "Aligned by the mean electrostatic potential, HSE06's valence-band top lies 0.69 eV below r²SCAN's, and its conduction-band bottom 0.33 eV above r²SCAN's, whose gap is 3.28 eV with the supercell's settings. These values leave out spin–orbit coupling, which narrows the ground state's gap by 0.03 eV. Unless it is said below, a deep level stays put while those edges move, so its depth changes by that edge's shift.", "It isn't known whether the defect can turn positive.", "At a charge of −1, it has 6 O at 1.92 to 2.02 Å, where Ta had 6 O at 1.96 to 1.98 Å. At a charge of −2, with one unpaired electron and 60% of the atoms' spin on one Ti, it has 6 O at 1.96 to 2.03 Å, where Ta had 6 O at 1.96 to 1.98 Å. At a charge of 0 the defect has the localised hole. It is shared by two O, which close from 2.39 to 2.15 Å and hold 50% and 27% of its orbital.", "At a charge of +1 it or the atoms near it can rearrange, but the best such structure that was found misses being stable by 0.16 eV where it comes nearest: it has 6 O at 1.80 to 2.07 Å, where Ta had 6 O at 1.96 to 1.98 Å, and lies 0.3 Å off the site, and one O atom has moved 0.8 Å off its site, and two O have formed a bond of 1.52 Å.", "The following capture's numbers are only for information, and aren't settled, since the energy of one of its two charges isn't. At a charge of 0 the defect can capture an electron from the conduction-band bottom, which frees 3.68 eV. The atoms then move, by 3.2 amu^½ Å in mass-weighted distance, and give 1.33 eV to phonons, so the emission peaks at 2.34 eV. Of that relaxation, 0.28 eV is the correction for the cell's size, mostly for the ions' polarisation beyond it. The motion and its forces are only those within the cell. By the forces that set off that motion, the phonons' mean energy is 61 meV, and so the Huang–Rhys factor is 22. That makes the band 0.67 eV wide at half its height in the cold, and 0.74 eV at 300 K. The two states' parabolas cross 1.0 eV up, which is the classical barrier to capture without light. Any error in HSE06's gap passes into these energies.", "A hole traps itself beside it by 0.61 eV, and in the perfect crystal by 0.54 eV, so the defect hardly binds it, and the energy and levels at a charge of 0 aren't counted.", "These numbers aren't settled, and are only for information. With the Fermi level at the valence-band top, the formation energy came out at 1.92 eV at a charge of +1 and 1.76 eV at 0. A localised carrier's energy is from an orbital of the distorted cell without it, and moves with its band edge from r²SCAN to HSE06. Counted from the valence-band top, the runs put the level (0/−1) at 0.61 eV.", "O₂ is taken as no richer than at 1000 K and 1 bar, and all else is at 0 K. With the Fermi level less than 1.92 eV below the conduction-band bottom its energy is below zero, so it would form until it had pushed the Fermi level back.", "The level (−1/−2) lies inside r²SCAN's own conduction band, and would leave the gap if it moved with that edge to HSE06's. Only the nearest neighbours are listed, so longer bonds may be left out. In such a compound of Ta, HSE06's gap may be too wide as well as too narrow, and the levels' depths err with it. The edges' error also passes into the formation energies of charged states, and of those with a shallow or localised carrier.", "Another form of this crystal is 4 meV per atom lower, so this one may be unstable to a distortion that this supercell can't hold."]}, "run_times": {"this_property": ["Our DFT code, r²SCAN single point (52 atoms, 18 k-points): 13 s on 16 vCPUs (AMD EPYC).", "Our DFT code, HSE06 single point (52 atoms, 8 k-points): 3.9 min on 16 vCPUs (AMD EPYC).", "Our DFT code, r²SCAN single point with band energies (52 atoms, 32 k-points, bands at 4 k-points): 14 s on 16 vCPUs (AMD EPYC).", "Our DFT code, r²SCAN DFPT Γ-point phonons, permittivity and Born charges with their ground state (52 atoms, 18 k-points, further k-points of its own for the field's response): 5.3 min on 16 vCPUs (AMD EPYC).", "Our DFT code, r²SCAN DFPT Γ-point phonons with their ground state (52 atoms, 72 k-points): 11 min on 16 vCPUs (AMD EPYC).", "pydefect, finite-size charge corrections, 19 runs: 2 to 5 s each on 4 vCPUs (AMD EPYC), summing to 69 s.", "Its runs, timed or not, include those on the perfect crystal, and any on an element, but not those behind its hull of competing phases."]}}